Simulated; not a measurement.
{"formula": "Sc3NbCo4", "space_group": "I4/mmm", "property": "optical response and colour of a metal", "method": {"name": "r²SCAN", "program": "dft", "known_error": "In our tests on 21 metals, its reflectance near 633 nm missed the measured one by 4 percentage points in the median, but by 19 to 28 in copper, TiN and AuAl₂, and in an earlier test by 38 in VN."}, "notes": ["The spectrum is that of independent particles, without local fields or spin–orbit coupling. The free electrons' damping isn't calculated, but taken as 0.1 eV. The transitions between bands are smeared by 0.1 eV, and their lifetimes, which would smooth peaks and dips, are left out.", "A reflectance is a flat surface's at normal incidence, and the colour is that of its mirror reflection in daylight. They and ε are means over polarisations. The film is free-standing and has that mean ε, and the sunlight is AM1.5G. The sphere is far smaller than the wavelength, and a value for a range is a mean over photon energy.", "These are the figures of the magnetic order that is given, and can change much with that order. The plasma energy and colour can be far off if the moments are false.", "The lowest plasmon is taken as the first energy at which ε₁ rises through zero with an ε₂ under 2, or under 5 if that zero is sharp. The strongest peak of energy loss can lie far higher. Over 8 eV ε₁ often grazes zero, so the plasmon can be many eV wide, and another zero could have counted. Its energy hasn't been tested against measurement.", "The remaining notes are on the crystal's structure and ground state.", "r²SCAN can give a metal moments that are too large, or that the real one lacks, and can choose the wrong order."], "values": {"unscreened_plasma_energy_of_free_electrons_eV": 3.71, "least_unscreened_plasma_energy_over_polarisations_eV": 3.5, "polarisation_of_plasmon_and_onset": "none, as they are those of the mean ε", "lowest_plasmon_eV": 14.43, "interband_onset_eV": null, "reflectance_percent": {"450 nm": 53, "550 nm": 51, "633 nm": 48, "650 nm": 48}, "permittivity_at_633_nm": {"ε1": 11, "ε2": 19}, "interband_ε2": {"0.5 eV": 47, "0.75 eV": 25, "1 eV": 15, "1.25 eV": 15, "1.5 eV": 17, "2 eV": 19, "3 eV": 19, "5 eV": 9.7}, "colour_CIELAB": {"L*": 77, "a*": -2, "b*": -2, "C*": 3}, "sunlight_absorbed_by_an_opaque_piece_percent": 48, "daylight_through_a_10_nm_film_percent": 20, "width_of_hyperbolic_range_eV": 0.0, "absorption_of_a_small_sphere_in_water_um2_per_um3": {"400 to 700 nm": 10, "700 to 1350 nm": 5.8}, "mean_interband_ε2_from_800_to_2500_nm": 21}, "structure": {"cell": {"a": 4.416, "c": 12.512}, "sites": [["Sc", "2a", 0, 0, 0], ["Sc", "4e", 0, 0, 0.2498], ["Nb", "2b", 0, 0, 0.5], ["Co", "8g", 0, 0.5, 0.118]], "relaxed_in": "r²SCAN", "starting_structure": "a calculated one from the Alexandria database"}, "ground_state": {"method": "r²SCAN", "program": "dft", "energy_above_hull_meV_per_atom": 0, "magnetic_order": "ferromagnetic"}, "notes_on_the_results": {"notes": ["The free electrons' plasma energy is 3.71 eV (3.8 across c and 3.5 along c). The mean ε₁ first rises through zero at 1.04 eV, but with an ε₂ of 15 that is too damped to count as a plasmon. The lowest zero that is sharp, or has little loss, is the plasmon at 14.43 eV.", "Up to 8 eV, the mean ε₂ of the transitions between bands has a local peak of 24 at 2.4 eV. It is already over 1 at 0.3 eV, the lowest energy that is looked at, so no onset is given. A clear window, in which it stays under 1 just above the plasmon, is looked for only where the plasmon lies under 5 eV.", "Between 0.5 and 5 eV, a small sphere of it in water absorbs with its most prominent peak at 1.05 eV, where its cross-section for each volume is 6.9 μm² per μm³ and ε is 0.05 + 14i for the polarisation that absorbs most. By 5 eV that cross-section has risen further, to 53. The sphere's plasmon needs ε₁ near −3.5 and a small ε₂.", "From 2.94 eV to 3.17 eV, ε₁ is negative for one polarisation and positive for another. But to count as hyperbolic it has to be larger in size than ε₂ in both, and no such range is 0.05 eV wide. Within that stretch it comes nearest at 3.12 eV, where ε is 0.32 + 18i across c and −0.30 + 17i along c."]}, "run_times": {"this_property": ["r²SCAN single point with independent-particle optics (8 atoms, 800 k-points, 400-point k-mesh for the optics, 139 bands, k·p interpolation between the k-points, spin-polarised): 2.8 min on 4 vCPUs (AMD EPYC)."]}}